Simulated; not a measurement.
{"formula": "Cs2Fe2O(PO4)2", "space_group": "P-1", "property": "orbital make-up of the electronic states", "method": {"name": "r²SCAN+U (U = 2.5 eV on Fe), with Löwdin's projections of the states", "program": "our DFT code", "known_error": "In our tests on eleven compounds of Cr to Ni, VASP's U, which acts on other orbitals than our DFT code's, gave the d states 1 to 9 points more of the valence edge, in one made the lowest empty state another band's, and moved the d states' centre up by up to 0.4 eV and the anion's p down by up to 0.6 in the five where those were compared, while another choice of orbitals often changes a share by 10 to 60% of itself."}, "notes": ["Our DFT code projects the states on free atoms' orbitals, made orthogonal by Löwdin's method, and our own script averages over energy, so counts and shares are approximate.", "A shell's centre is the mean energy of the middle 80% of its filled states, over all its element's atoms, and its marks are the means around their 10% and 90% points. Its count includes its share of the bonds, so a formally empty shell has one too.", "What a shell has below the lowest energy that is counted, as in the 2s bands of N, O and F, is left out, so its count can be short.", "Energies are from the valence-band top, and states are counted down to −12 eV, or −17 for Cs 5p. A shell may have gaps between its marks, so its centre is a mean and needn't be a level. Weight in a distant band can pull a mark far out, and the centre too.", "The U lowers the filled states of the shell that it acts on and raises the empty ones, so these figures depend on its size.", "The shares of the highest filled and the lowest empty state are means over any states that are degenerate with them. Those within 0.3 eV can differ, since a flatter band nearby can outweigh that state.", "The rest of the states lies in shells that aren't named, such as most elements' outer s, or in no orbital, as between the atoms. Most metals' empty p shells aren't projected on, so their neighbours' counts and shares take in part of that weight.", "The empty d shell of Cs isn't projected on, so the other atoms' shares take in part of that weight.", "These states are calculated without spin–orbit coupling, which would split Cs 5p.", "The remaining notes are on the crystal's structure and ground state.", "In our tests on oxides, the gap in r²SCAN with a U missed measured ones by 0.5 eV on average, and was about as often too wide as too narrow.", "r²SCAN+U can choose the wrong magnetic order, or give one to a crystal that really has none."], "structure": {"cell": {"a": 5.036, "b": 7.26, "c": 8.08, "alpha": 95.79, "beta": 107.14, "gamma": 108.82}, "sites": [["Cs", "2i", 0.2125, 0.7966, 0.6504], ["Fe", "2i", 0.1693, 0.2461, 0.9696], ["P", "2i", 0.3807, 0.6528, 0.2354], ["O", "1a", 0, 0, 0], ["O", "2i", 0.074, 0.6746, 0.2121], ["O", "2i", 0.3146, 0.4249, 0.1931], ["O", "2i", 0.4006, 0.2456, 0.5821], ["O", "2i", 0.4864, 0.7438, 0.0879]], "relaxed_in": "r²SCAN+U (U = 2.5 eV on Fe)", "starting_structure": "a calculated one from the Open Quantum Materials Database"}, "values": {"filled_shells": {"Cs 5p": {"electrons_per_atom": 6.0, "centre_eV": -6.01, "lower_mark_eV": -6.4, "upper_mark_eV": -5.2}, "Fe 3d": {"electrons_per_atom": 5.7, "centre_eV": -5.02, "lower_mark_eV": -7.1, "upper_mark_eV": -1.3}, "P 3p": {"electrons_per_atom": 1.1, "centre_eV": -4.83, "lower_mark_eV": -6.8, "upper_mark_eV": -2.0}, "O 2p": {"electrons_per_atom": 5.1, "centre_eV": -2.58, "lower_mark_eV": -6.4, "upper_mark_eV": -0.4}}, "shares_within_0.3_eV_of_the_valence_band_top_percent": {"O 2p": 92, "Fe 3d": 6, "the rest": 2}, "shares_within_0.3_eV_of_the_conduction_band_bottom_percent": {"Fe 3d": 87, "O 2p": 11, "the rest": 2}, "shares_of_the_highest_filled_state_percent": {"O 2p": 91, "Fe 3d": 7, "the rest": 2}, "shares_of_the_lowest_empty_state_percent": {"Fe 3d": 87, "O 2p": 10, "P 3p": 1, "the rest": 2}}, "ground_state": {"method": "r²SCAN+U", "program": "our DFT code", "energy_above_hull_meV_per_atom": 15, "magnetic_order": "antiferromagnetic"}, "notes_on_the_results": {"notes": ["The highest energy at which Cs 5p holds most of the states is −5.88 eV, with no empty range between that and the next filled states."]}, "run_times": {"this_property": ["Our DFT code, r²SCAN+U single point with density of states (30 atoms, 48 k-points, 504-point k-mesh for the density of states, spin-polarised): 8.1 min on 16 vCPUs (Intel Xeon)."]}}